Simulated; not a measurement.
{"conductor": "Ir (fcc)", "space_group": "Fm-3m (225)", "shape": "a free-standing wire along [110]", "atoms_in_the_bare_cut's_repeat": "Ir43", "nominal_diameter_nm_at_r²SCAN's_lattice": 1.69, "series": ["The wires of Ir (fcc) along [110]"], "about": "The ballistic conductance counts the channels that are open along the current, with the atoms at rest. It's the most that this perfect periodic structure could pass, with ideal contacts, and isn't a resistivity: a real line conducts far less once it's longer than a mean free path, and roughness can scatter its surface's states most.", "method": "Plane-wave PAW DFT in VASP, in r²SCAN, PBEsol, RPBE and PBEsol+SOC, at 450 eV, with the datasets Ir, about 11 Å of vacuum and no dipole correction. The structure is r²SCAN's, and in PBEsol and RPBE it's scaled evenly to that method's own bulk volume, without being relaxed again. PBEsol+SOC adds spin–orbit coupling to PBEsol's converged potential, without further self-consistency. The self-consistent run, which gives the work function, has a Gaussian smearing of 0.06 eV, and k-points that span 60 Å or more. In its fixed potential we took the bands and their slopes at 72 k-points in r²SCAN, on a mesh that is 3 times as fine near the Fermi level. Our own script then continued each level linearly across its cell of that mesh, found the chemical potential at 300 K, and averaged the number of open channels over the electrons' energies. The bulk's values are calculated likewise, along the same direction. The nominal diameter and cross-section are those of a cylinder that holds the conductor's atoms at the bulk's mean volume for an atom. The excess energy is at 0 K, over as much of the bulk crystal as its atoms make. 1 fΩ m² is 10⁻¹⁵ Ω m², and one quantum is 77.5 µS.", "structure_found_by": "Of the round cuts of about this diameter through the crystal, we took the one that breaks the fewest bonds for its girth, by a count of bonds and not by DFT. It keeps r²SCAN's bulk lattice along its axis, in the shortest repeat. PBEsol relaxed all its atoms, both as cut and from a shaken start with no symmetry. The shaken one ended no lower, to within 12 meV, so r²SCAN then relaxed the other. Longer repeats and other packings weren't searched, so it needn't be the lowest form, and a real wire might reconstruct or break up. r²SCAN's relaxation has 0.1 eV of smearing, and k-points that span 40 Å or more. With those it also tried a start with parallel moments and one with mixed signs. No moment of 0.1 μB stayed that lowers the cell by 3 meV, so the final runs start with no spin.", "tests": "Our sums gave free electrons' exact conductance within 1% in one, two and three dimensions, but they can miscount at a node or a small gap, usually upwards, unless the mesh there is very fine. Several metals' bulk conductances are within about 1% of those that a second code, our DFT code, gave by another method, and CoSi's and CuAl2's within 3%. A finer mesh moved most tested bulks' by at most about 1%. In six wires, of Cu, Ru, Mo, NiAl, CoSi and NbAs, a cutoff of 600 eV, 5 Å more vacuum or denser k-points in the self-consistent run moved r²SCAN's conductance by at most 1.3%, its excess energy by 0.2% and its work function by 0.09 eV (2%). Two other settings matter more. ", "lab_check": "The conductance hasn't been checked against measurements. The work functions missed our check, on 24 clean faces of ten elements, in films of 1.5 nm or more, against Derry, Kern and Worth's recommended values (as arXiv:1902.07811 quotes them). On average r²SCAN's were 0.28 eV (5.9%) off, PBEsol's 0.20 eV (4.2%) and RPBE's 0.41 eV (8.7%), mostly too low, where our mark was 5%. Their changes between faces were 38 to 43% off, against a mark of 35%, though about 89% had the right sign.", "results": {"r²SCAN": {"ballistic_conductance_along": {"[110]": {"in_quanta_of_2e2_over_h": 44.9, "per_area_of_the_cross_section_per_fOhm_m2": 1.54, "the_bulk's_per_fOhm_m2": 2.01, "over_the_bulk's": 0.769, "quanta_with_the_chemical_potential_shifted_by_eV": {"-0.2": 46.7, "-0.1": 43.4, "+0.1": 43.9, "+0.2": 41.7}, "conductivity_over_the_bulk's_if_all_states_had_one_lifetime": 0.45}}, "density_of_states_at_the_chemical_potential_per_eV_and_atom_of_the_conductor": 1.2, "the_bulk's_density_of_states": 0.876, "work_function_eV": 5.35, "excess_energy_eV_per_atom": 0.616, "excess_energy_per_nominal_surface_J_m2": 2.93}, "PBEsol": {"lengths_scaled_by": 0.9951, "ballistic_conductance_along": {"[110]": {"in_quanta_of_2e2_over_h": 44.7, "per_area_of_the_cross_section_per_fOhm_m2": 1.55, "the_bulk's_per_fOhm_m2": 2.04, "over_the_bulk's": 0.759, "quanta_with_the_chemical_potential_shifted_by_eV": {"-0.2": 46.7, "-0.1": 43.7, "+0.1": 44.0, "+0.2": 42.1}, "conductivity_over_the_bulk's_if_all_states_had_one_lifetime": 0.439}}, "density_of_states_at_the_chemical_potential_per_eV_and_atom_of_the_conductor": 1.21, "the_bulk's_density_of_states": 0.895, "work_function_eV": 5.44, "excess_energy_eV_per_atom": 0.649, "excess_energy_per_nominal_surface_J_m2": 3.12}, "RPBE": {"lengths_scaled_by": 1.0091, "ballistic_conductance_along": {"[110]": {"in_quanta_of_2e2_over_h": 45.5, "per_area_of_the_cross_section_per_fOhm_m2": 1.53, "the_bulk's_per_fOhm_m2": 1.99, "over_the_bulk's": 0.769, "quanta_with_the_chemical_potential_shifted_by_eV": {"-0.2": 47.0, "-0.1": 44.2, "+0.1": 44.3, "+0.2": 41.8}, "conductivity_over_the_bulk's_if_all_states_had_one_lifetime": 0.444}}, "density_of_states_at_the_chemical_potential_per_eV_and_atom_of_the_conductor": 1.33, "the_bulk's_density_of_states": 0.967, "work_function_eV": 5.17, "excess_energy_eV_per_atom": 0.522, "excess_energy_per_nominal_surface_J_m2": 2.43}, "PBEsol+SOC": {"lengths_scaled_by": 0.9951, "ballistic_conductance_along": {"[110]": {"in_quanta_of_2e2_over_h": 37.3, "per_area_of_the_cross_section_per_fOhm_m2": 1.29, "the_bulk's_per_fOhm_m2": 1.94, "over_the_bulk's": 0.666, "quanta_with_the_chemical_potential_shifted_by_eV": {"-0.2": 38.2, "-0.1": 38.0, "+0.1": 37.4, "+0.2": 36.6}, "conductivity_over_the_bulk's_if_all_states_had_one_lifetime": 0.377}}, "density_of_states_at_the_chemical_potential_per_eV_and_atom_of_the_conductor": 1.16, "the_bulk's_density_of_states": 0.91}}, "agreement_on_the_conductance_per_area": {"[110]": {"range_across_methods_as_percent_of_their_mean": 17, "it_is": "below the bulk's in every method"}}, "inside_the_wire": {"about": "In r²SCAN. The shares of the conductance along [110] weigh each state by its projections on the atoms' spheres, which favour d orbitals.", "a_bond_joins_atoms_of_the_ideal_cut_within_A": 3.27, "percent_of_the_bulk's_bonds_lost": 14, "mean_change_in_a_bond's_length_percent": -1.0, "widest_distance_across_between_nuclei_A": 16.0, "percent_of_atoms_that_lost_a_bond": 47, "percent_of_the_conductance_on_those": 53}, "structure_in_r²SCAN": {"repeat_A": [[2.724, 0.0, 0.0]], "currents'_directions": {"[110]": [1.0, 0.0, 0.0]}, "atoms_A": [["Ir", 0.0, 6.825, 11.821], ["Ir", 1.362, 7.599, 14.038], ["Ir", 1.362, 6.051, 9.604], ["Ir", 1.362, 9.173, 11.812], ["Ir", 1.362, 4.477, 11.831], ["Ir", 0.0, 5.248, 14.052], ["Ir", 0.0, 8.402, 9.591], ["Ir", 0.0, 9.949, 14.03], ["Ir", 0.0, 3.701, 9.612], ["Ir", 1.362, 6.039, 16.241], ["Ir", 1.362, 7.611, 7.401], ["Ir", 1.362, 10.73, 9.607], ["Ir", 1.362, 2.92, 14.036], ["Ir", 0.0, 8.374, 16.247], ["Ir", 0.0, 5.276, 7.395], ["Ir", 0.0, 11.515, 11.807], ["Ir", 0.0, 2.136, 11.836], ["Ir", 0.0, 3.706, 16.232], ["Ir", 0.0, 9.944, 7.411], ["Ir", 1.362, 10.73, 16.223], ["Ir", 1.362, 12.277, 14.035], ["Ir", 1.362, 1.373, 9.607], ["Ir", 1.362, 2.92, 7.419], ["Ir", 0.0, 6.819, 18.424], ["Ir", 0.0, 6.831, 5.219], ["Ir", 0.0, 13.048, 9.615], ["Ir", 0.0, 0.602, 14.028], ["Ir", 1.362, 9.161, 18.433], ["Ir", 1.362, 4.489, 18.433], ["Ir", 1.362, 9.161, 5.209], ["Ir", 1.362, 4.488, 5.209], ["Ir", 1.362, 12.28, 7.415], ["Ir", 1.362, 1.37, 16.228], ["Ir", 1.362, 13.838, 11.82], ["Ir", 1.362, -0.188, 11.822], ["Ir", 0.0, 13.005, 16.191], ["Ir", 0.0, 0.645, 7.451], ["Ir", 0.0, 11.417, 18.358], ["Ir", 0.0, 14.519, 13.972], ["Ir", 0.0, 2.213, 18.343], ["Ir", 0.0, 11.437, 5.3], ["Ir", 0.0, -0.869, 9.67], ["Ir", 0.0, 2.232, 5.285]]}, "run_times": ["r²SCAN relaxation of a bulk crystal, in VASP, 2 runs (1 atoms): 13 to 29 s each on 16 vCPUs (AMD EPYC).", "r²SCAN bands of a bulk crystal, in VASP (1 atoms): 200 s on 16 vCPUs (AMD EPYC).", "PBEsol relaxation of a bulk crystal, in VASP, 2 runs (1 atoms): 6 to 26 s each on 16 vCPUs (AMD EPYC).", "PBEsol bands of a bulk crystal, in VASP (1 atoms): 95 s on 16 vCPUs (AMD EPYC).", "RPBE relaxation of a bulk crystal, in VASP, 2 runs (1 atoms): 7 to 15 s each on 16 vCPUs (AMD EPYC).", "RPBE bands of a bulk crystal, in VASP (1 atoms): 379 s on 16 vCPUs (AMD EPYC).", "PBEsol bands with spin–orbit coupling of a bulk crystal, in VASP (1 atoms): 740 s on 16 vCPUs (AMD EPYC).", "PBEsol relaxation of a wire, in VASP, 2 runs (43 atoms): 2,097 to 2,220 s each on 32 vCPUs (AMD EPYC).", "r²SCAN relaxation of a wire, in VASP (43 atoms): 2,597 s on 32 vCPUs (AMD EPYC).", "r²SCAN single point of a wire, in VASP, 2 runs (43 atoms): 1,986 to 3,220 s each on 32 vCPUs (AMD EPYC).", "r²SCAN bands of a wire, in VASP (43 atoms): 6,440 s on 32 vCPUs (Intel Xeon).", "r²SCAN single point of a bulk crystal, in VASP (1 atoms): 60 s on 16 vCPUs (AMD EPYC).", "PBEsol bands of a wire, in VASP (43 atoms): 3,617 s on 32 vCPUs (Intel Xeon).", "PBEsol single point of a bulk crystal, in VASP (1 atoms): 30 s on 16 vCPUs (AMD EPYC).", "RPBE bands of a wire, in VASP (43 atoms): 3,961 s on 32 vCPUs (AMD EPYC).", "RPBE single point of a bulk crystal, in VASP (1 atoms): 32 s on 16 vCPUs (AMD EPYC).", "PBEsol bands with spin–orbit coupling of a wire, in VASP (43 atoms): 14,739 s on 32 vCPUs (AMD EPYC)."]}